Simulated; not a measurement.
{"formula": "Na2ThSnTe4", "space_group": "P2/m", "property": "relaxed structure and formation energy", "method": {"name": "r²SCAN+rVV10", "program": "our DFT code"}, "notes": ["A learned potential took the relaxation's first steps, and DFT finished it. No distortion of lower symmetry was looked for, except any that an order of spins or orbitals brings, so the crystal may be unstable against one.", "The values with spin–orbit coupling rest on a further run, with no atom moved. All the others leave it out. In our tests on ThN and ThTe, the coupling raised the formation energy by 0.01 eV per atom in our DFT code, but by 0.06 and 0.03 in VASP.", "The hull is built from a list of measured and predicted phases of these elements, in the same method. Most of those were relaxed by a learned potential and then loosely by DFT, which in a few left the potential's cell as it was.", "In our tests the cohesive energies of Th to Cm missed by up to 1 eV per atom.", "A label such as Na1 counts that element's sites, in the structure's order.", "The formation energy is relative to bcc Na, fcc Th, grey Sn and trigonal Te.", "Our list of phases has no other structure of this formula, so none was compared.", "Thorium has no stable isotope, so this crystal is radioactive.", "Without spin–orbit coupling, a narrow gap in r²SCAN+rVV10 of a compound of Sb, Te, Hg or Tl can be too wide as well as too narrow."], "structure": {"cell": {"a": 7.737, "b": 4.533, "c": 7.918, "beta": 109.13}, "sites": [["Na", "1a", 0, 0, 0], ["Na", "1f", 0, 0.5, 0.5], ["Th", "1e", 0.5, 0.5, 0], ["Sn", "1g", 0.5, 0, 0.5], ["Te", "2m", 0.2604, 0, 0.7558], ["Te", "2n", 0.2614, 0.5, 0.2478]], "relaxed_in": "r²SCAN+rVV10", "before_relaxation": {"source": "a calculated one from the Alexandria database", "space_group": "P2/m", "cell": {"a": 7.86, "b": 4.572, "c": 7.987, "beta": 108.95}, "sites": [["Na", "1a", 0, 0, 0], ["Na", "1f", 0, 0.5, 0.5], ["Th", "1e", 0.5, 0.5, 0], ["Sn", "1g", 0.5, 0, 0.5], ["Te", "2m", 0.2648, 0, 0.759], ["Te", "2n", 0.2645, 0.5, 0.2471]]}}, "values": {"formation_energy_eV_per_atom": -1.068, "energy_above_hull_meV_per_atom": 18, "cohesive_energy_eV_per_atom": 3.83, "band_gap_eV": 0.96, "gap_is_direct": false, "least_direct_gap_eV": 1.11, "density_g_per_cm3": 5.74, "volume_Å3_per_atom": 32.79, "magnetic_order": "none", "formation_energy_with_spin_orbit_eV_per_atom": -1.061, "band_gap_with_spin_orbit_eV": 0.93, "least_direct_gap_with_spin_orbit_eV": 1.08, "dimensions_of_bonding": 3, "is_polar": false, "nearest_neighbours_Å": {"Th–Te": 3.1, "Sn–Te": 3.16, "Na–Te": 3.22}, "neighbours": {"Na1": "6 Te (2 at 3.22 and 4 at 3.24 Å) [NaTe₆ octahedron]", "Na2": "6 Te (4 at 3.26 and 2 at 3.27 Å) [NaTe₆ octahedron]", "Th": "6 Te (2 at 3.10 and 4 at 3.16 Å) [ThTe₆ octahedron]", "Sn": "6 Te (2 at 3.16 and 4 at 3.18 Å) [SnTe₆ octahedron, angles 87 to 93°]", "Te1": "2 Th at 3.16 Å, 1 Sn at 3.16 Å and 3 Na (1 at 3.22 and 2 at 3.26 Å)", "Te2": "1 Th at 3.10 Å, 2 Sn at 3.18 Å and 3 Na (2 at 3.24 and 1 at 3.27 Å)"}, "lowest_mixture_of_other_formulas": [{"formula": "Na2ThTe3", "space_group": "C2/m", "share_of_atoms": 0.75, "formation_energy_eV_per_atom": -1.354, "structure_is_from": "Alexandria"}, {"formula": "SnTe", "space_group": "Fm-3m", "share_of_atoms": 0.25, "formation_energy_eV_per_atom": -0.283, "structure_is_from": "the Materials Project"}], "energy_above_that_mixture_meV_per_atom": 18}, "notes_on_the_results": {"notes": ["Through its 6 Te, Na1 shares edges with 6 Na, 4 Th and 2 Sn, and corners with 6 Sn. Through its 6 Te, Na2 shares edges with 6 Na, 2 Th and 4 Sn, and corners with 6 Th. Through its 6 Te, Th shares edges with 6 Na, 2 Th and 4 Sn, and corners with 6 Na. Through its 6 Te, Sn shares edges with 6 Na, 4 Th and 2 Sn, and corners with 6 Na.", "No moments survive from a start with parallel spins.", "The band gap is indirect, from a point near k = (0, 0.08, 0.5) to Γ. The least direct gap lies at the zone-boundary point k = (0.5, 0, −0.5). Here k is in the reciprocal axes of the conventional cell."], "on_the_method": {"known_error": "On compounds with a large volume per atom in our tests, it missed measured formation enthalpies by 0.06 eV per atom and volumes by 1.7% on average. Its competing phases and elements may have used any of our builds. Put on one zero, their energies agreed within 0.13 meV per atom in nine of ten, but about one magnetic run in fifty ended in another state."}}, "run_times": {"relaxation_and_ground_state": ["The learned potential PET-MAD, first guess at the structure, which DFT may not use (8 atoms): 14 s on 4 vCPUs (AMD EPYC).", "Our DFT code, r²SCAN+rVV10 single point, 3 runs (8 atoms): from 9 s (48 k-points) to 21 s (144 k-points) on 4 vCPUs (Intel Xeon), summing to 43 s.", "Our DFT code, r²SCAN+rVV10 single point (8 atoms, 192 k-points): 6 s on 16 vCPUs (AMD EPYC).", "Our DFT code, r²SCAN+rVV10 relaxation (8 atoms, 80 k-points, 6 steps): 10 s on 16 vCPUs (Intel Xeon).", "Our DFT code, r²SCAN+rVV10 single point with band energies (8 atoms, 100 k-points, bands at 162 k-points): 12 s on 16 vCPUs (Intel Xeon).", "Our DFT code, r²SCAN+rVV10 single point with band energies (8 atoms, 100 k-points, bands at 34 k-points): 15 s on 4 vCPUs (Intel Xeon).", "Our DFT code, r²SCAN+rVV10+SOC single point with band energies (8 atoms, 48 k-points, bands at 13 k-points): 12 s on 16 vCPUs (Intel Xeon).", "Together these used 15 vCPU-minutes."]}}